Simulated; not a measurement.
{"formula": "Na2Pb3NpS6", "space_group": "C2/m", "property": "effective masses", "method": {"name": "r²SCAN+rVV10 without spin–orbit coupling or phonons, as the bare bands' conductivity masses, averaged over each edge's carriers at 300 K", "program": "The DFT code and BoltzTraP2 26.3.1", "known_error": "We have no test on magnets or on bands as narrow as its electrons', whose masses depend strongly on the functional, and whose real carriers often hop as small polarons."}, "notes": ["A carrier's mass is the harmonic mean over directions.", "The distance to the next band is the least at one k-point, among the states within 0.1 eV of the edge.", "The moments are held in their order, which a real crystal may have lost at 300 K. Another order, even of nearly the same energy, can halve or double a heavy mass.", "In reality an actinide's 5f bands are much changed by spin–orbit coupling and by correlation, which are left out, so the figures for any edge that is made of them are only a rough guide.", "The remaining notes are on the crystal's structure and ground state.", "A partly filled 5f shell has several states in r²SCAN, and a calculation can end in one that is up to 0.1 eV per atom above the lowest, with another gap and another ranking of the magnetic orders.", "The ground state's moments on neptunium are the spins alone, without the orbital moments that spin–orbit coupling brings. The real moments on neptunium, and their order, may be quite different, or they may vanish.", "r²SCAN puts the filled 5f levels of neptunium too high and the empty ones too low, so the real gap may be much wider than r²SCAN's.", "r²SCAN+rVV10 can choose the wrong magnetic order, or give one to a crystal that really has none."], "structure": {"cell": {"a": 7.096, "b": 12.208, "c": 7.159, "beta": 108.64}, "sites": [["Na", "4g", 0, 0.1669, 0], ["Pb", "2c", 0, 0, 0.5], ["Pb", "4h", 0, 0.333, 0.5], ["Np", "2b", 0, 0.5, 0], ["S", "4i", 0.2693, 0, 0.2457], ["S", "8j", 0.2329, 0.3449, 0.2275]], "relaxed_in": "r²SCAN+rVV10", "starting_structure": "a calculated one from the Alexandria database"}, "values": {"electron_mass_mₑ": 7.1, "electron_masses_by_direction_mₑ": {"along a": 4.0, "normal to the ab plane": 9.8, "along b": 16}, "electron_density_of_states_mass_mₑ": 5.4, "effective_density_of_conduction_states_at_300_K_per_cm3": 3.1e+20, "distance_to_the_next_conduction_band_of_its_spin_eV": 0.0, "hole_mass_mₑ": 1.4, "hole_masses_by_direction_mₑ": {"at 6° from the normal to the ab plane": 0.84, "at 6° from a": 1.6, "along b": 2.7}, "hole_density_of_states_mass_mₑ": 1.6, "effective_density_of_valence_states_at_300_K_per_cm3": 5e+19, "distance_to_the_next_valence_band_of_its_spin_eV": 0.0}, "ground_state": {"method": "r²SCAN+rVV10", "program": "dft", "energy_above_hull_meV_per_atom": 6, "magnetic_order": "antiferromagnetic"}, "notes_on_the_results": {"notes": ["The magnetic cell is twice as large as the crystal's primitive cell. That folds the bands, so the next band can be the same one, brought from another wavevector."]}, "run_times": {"this_property": ["r²SCAN+rVV10 single point with band energies, 6 runs (24 atoms, 80 k-points, spin-polarised): from 96 s (bands at 30 k-points) to 6.6 min (bands at 263 k-points) on 16 vCPUs (Intel Xeon), summing to 24 min.", "BoltzTraP2, band interpolation and Boltzmann transport (24 atoms, 16 bands, 510 irreducible k-points): 26 s on 4 vCPUs (AMD EPYC).", "Together these used 6.4 vCPU-hours."]}}